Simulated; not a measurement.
{"formula": "ScPO4", "space_group": "I4_1/amd", "property": "relaxed structure and ground state", "method": {"name": "r²SCAN+rVV10", "program": "dft", "in_general": "The crystal is relaxed with density functional theory in a plane-wave PAW code, using r²SCAN+rVV10, with spin. That is r²SCAN, a meta-GGA functional, with the nonlocal rVV10 term for dispersion forces. DFT starts from a learned potential's guess (PET-MAD or PET-OMat) where that lies near the starting structure, and from the starting structure too where the guess goes far. A few collinear magnetic orders are tried wherever a moment survives, and the relaxation keeps the starting symmetry unless such an order lowers it. All this is at 0 K, for perfectly ordered crystals, without zero-point energy, spin–orbit coupling or a Hubbard U."}, "structure": {"origin_choice": 2, "cell": {"a": 6.565, "c": 5.79}, "sites": [["Sc", "4a", 0, 0.75, 0.125], ["P", "4b", 0, 0.25, 0.375], ["O", "16h", 0, 0.0692, 0.2066]], "relaxed_in": "r²SCAN+rVV10", "starting_structure": "a measured one from the Crystallography Open Database", "before_relaxation": {"space_group": "I4_1/amd", "origin_choice": 2, "cell": {"a": 6.589, "c": 5.806}, "sites": [["Sc", "4a", 0, 0.75, 0.125], ["P", "4b", 0, 0.25, 0.375], ["O", "16h", 0, 0.07, 0.2067]]}}, "values": {"volume_Å3_per_atom": 10.4, "density_g_per_cm3": 3.72, "formation_energy_eV_per_atom": -3.225, "cohesive_energy_eV_per_atom": 6.42, "band_gap_eV": 5.24, "least_direct_gap_eV": 5.49, "magnetic_order": "none"}, "measured": ["Measured at an unlisted temperature: a = 6.589 Å and c = 5.806 Å (Bernhard et al., American Mineralogist 83, 625, 1998; COD 9001949). The relaxed volume is 1.0% smaller. In the measured cell, the relaxed fractional coordinates put every atom within 0.01 Å of its measured place."], "notes_on_the_results": {"notes": ["Relaxed ScPO₄: space group I4_1/amd, 12 atoms in the primitive cell, 10.40 Å³ per atom, 3.72 g/cm³", "Neighbours: Sc has 8 O (4 at 2.15 and 4 at 2.26 Å) [distorted ScO₈ triangular dodecahedron]. P has 4 O at 1.54 Å. O has 1 P at 1.54 Å and 2 Sc at 2.15 and 2.26 Å. The shortest Sc–Sc distance is 3.59 Å.", "Formation energy: −3.225 eV per atom, from hcp Sc (space group P6_3/mmc, ferromagnetic in r²SCAN+rVV10, unlike the real metal; the moments lower it by about 40 meV per atom), black P (space group Cmce; measured enthalpies usually start from red P or else from white P, which lies higher) and O₂ molecules.", "Magnetism: no moments survive from a start with parallel spins.", "Band gap (r²SCAN+rVV10): 5.24 eV, indirect, from Γ to a point near k = (0.44, 0.44, 0). The least direct gap is 5.49 eV, at Γ. Here k is in the reciprocal axes of the conventional cell."]}, "run_times": {"this_calculation": ["r²SCAN+rVV10 single point, 2 runs (12 atoms): 6 s (7×7×7 k-mesh) and 7 s (72 k-points, spin-polarised) on 4 vCPUs.", "r²SCAN+rVV10 relaxation (12 atoms, 72 k-points, 6 steps): 11 s on 4 vCPUs (Intel Xeon Platinum 8488C).", "r²SCAN+rVV10 single point with band energies, 3 runs (12 atoms, 72 k-points): from 4 s (bands at 18 k-points) to 7 s (bands at 60 k-points) on 4 vCPUs (Intel Xeon), summing to 16 s.", "Together these used 2.7 vCPU-minutes."]}}